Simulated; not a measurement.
{"formula": "Na2MnNpCl8", "space_group": "P2/m", "property": "Mössbauer parameters", "of": {"nucleus": "237Np"}, "method": {"name": "r²SCAN", "program": "dft", "known_error": "In our tests its isomer shifts missed 6 measured ones by 6 mm/s on average, of a range of 92."}, "notes": ["The parameters are for atoms at rest. They are calculated with harder PAW data than usual. Velocities are for the γ ray of 59.54 keV. They are calculated without the U, on the structure and in the magnetic order that r²SCAN+U gave. The coupling is eQVzz, for the ground level's tabulated quadrupole moment Q of +3886 mb (Stone, IAEA, INDC(NDS)-0833, 2021).", "The isomer shift is against NpAl₂, from the density at the nucleus by a straight line that is fitted to the measured shifts of 6 sites. So few sites, of which only one is in a metal, make the known error itself unsure. The one of Np(VI) was missed by 16 mm/s when it was left out of the fit. We haven't compared this nucleus's calculated couplings with measured ones.", "Spin–orbit coupling is left out, which can move the gradients at and beside Np. In our tests it moved some heavy elements' by next to nothing, and Bi's in Bi₂Se₃ by over half.", "The gradients are those of the magnetic state, whose order, uneven filling of the orbitals or slight distortion can give a site a gradient or an asymmetry that the structure's symmetry forbids.", "The remaining notes are on the crystal's structure and ground state.", "The ground state's moments on neptunium are the spins alone, without the orbital moments that spin–orbit coupling brings. The real moments on neptunium, and their order, may be quite different, or they may vanish.", "In our tests on five chlorides and bromides, the gap in r²SCAN with a U was up to 1.5 eV too narrow.", "r²SCAN+U can choose the wrong magnetic order, or give one to a crystal that really has none."], "caution": "The crystal's structure or ground state is in some doubt; see the notes after the results.", "structure": {"cell": {"a": 6.194, "b": 8.04, "c": 6.459, "beta": 93.93}, "sites": [["Na", "2i", 0, 0.2323, 0], ["Mn", "1g", 0.5, 0, 0.5], ["Np", "1h", 0.5, 0.5, 0.5], ["Cl", "2m", 0.2528, 0, 0.1985], ["Cl", "2n", 0.2376, 0.5, 0.1689], ["Cl", "4o", 0.2786, 0.2556, 0.6565]], "relaxed_in": "r²SCAN+U (U = 1.7 eV on Mn and 1 eV on Np)", "starting_structure": "a calculated one from the Alexandria database"}, "values": {"sites": {"Np": {"isomer_shift_mm_per_s": -4, "quadrupole_coupling_mm_per_s": null}}}, "ground_state": {"method": "r²SCAN+U", "program": "dft", "energy_above_hull_meV_per_atom": 37, "magnetic_order": "ferromagnetic", "kind_of_order_is_decided_in_this_method": false}, "notes_on_the_results": {"notes": ["At Np the calculation gives a quadrupole coupling eQVzz of +28.96 mm/s, from Vzz = +14.8 at 89° to its shortest bond (to Cl) and η = 0.01, with Vzz in 10²¹ V/m².", "No quadrupole coupling is given as a value, since the f shell may be partly filled, and this calculation can't be relied on for which of its orbitals are filled.", "No hyperfine field is given, since at Np it usually comes mostly from the 5f electrons' orbital moment, which needs spin–orbit coupling.", "The remaining notes are on the crystal's structure and ground state.", "The magnetic order is undecided, since the lowest states are too close to rank with confidence.", "The gap depends on the order: in r²SCAN+U and on the same k-points, another state, with opposed spins and no net moment, has a gap that is 0.12 eV wider.", "The electrons with a U may settle in several states, and this is the lowest that a search found in this cell."]}, "run_times": {"this_property": ["r²SCAN single point (12 atoms, 36 k-points, spin-polarised): 47 s on 4 vCPUs (Intel Xeon).", "r²SCAN single point (12 atoms, 120 k-points, spin-polarised): 52 s on 16 vCPUs (Intel Xeon).", "r²SCAN single point with electric field gradients (12 atoms, 120 k-points, spin-polarised, 800 eV cutoff): 84 s on 16 vCPUs (Intel Xeon).", "Together these used 39 vCPU-minutes."]}}